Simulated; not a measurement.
{"formula": "CaMg2F6", "space_group": "C2/m", "property": "dielectric response", "method": {"name": "r²SCAN perturbation theory, at 0 K", "program": "dft", "known_error": "In our tests against measurements, in r²SCAN, electronic permittivities of main-group and closed-shell compounds were typically 4% too high (65 crystals), and static ones under 20 were 4% off (85, mostly measured at room temperature)."}, "notes": ["The indices and the reflectance, at normal incidence, hold well below the gap and above the vibrations, and the polarisability is by Clausius and Mossotti's relation. A single permittivity is a mean over directions, and the single index and the reflectance follow from the mean electronic permittivity. The principal indices are listed lowest first, and the birefringence is their spread.", "Tensors have x along a and y in the plane of a and b, and a Born tensor is that of the atom at its site's listed position, with a row for each direction of the field. An element's sites are numbered in the structure's order.", "The listed frequencies are harmonic, at Γ and transverse, with each degenerate set given once. Stability away from Γ wasn't calculated.", "The remaining notes are on the crystal's structure and ground state.", "The gap of a halide in r²SCAN is typically 25 to 35% too narrow, by our tests."], "structure": {"cell": {"a": 9.929, "b": 3.816, "c": 7.023, "beta": 118.04}, "sites": [["Ca", "2a", 0, 0, 0], ["Mg", "4i", 0.1732, 0, 0.5976], ["F", "4i", 0.0158, 0, 0.69], ["F", "4i", 0.2926, 0, 0.4208], ["F", "4i", 0.3482, 0, 0.8833]], "relaxed_in": "r²SCAN", "starting_structure": "a calculated one from the Alexandria database"}, "values": {"static_permittivity": 6.05, "electronic_permittivity": 1.93, "ionic_permittivity": 4.12, "refractive_index": 1.39, "principal_refractive_indices": [1.38, 1.392, 1.398], "birefringence": 0.019, "reflectance_below_the_gap": 0.027, "electronic_polarisability_Å3_per_formula_unit": 6.64, "static_permittivity_tensor": [[5.26, 0, 0.92], [0, 5.35, 0], [0.92, 0, 7.54]], "electronic_permittivity_tensor": [[1.9, 0, 0], [0, 1.95, 0], [0, 0, 1.94]], "born_charges_e": [{"site": "Ca", "mean": 2.31, "tensor": [[2.03, 0, -0.06], [0, 2.49, 0], [-0.03, 0, 2.41]]}, {"site": "Mg", "mean": 1.96, "tensor": [[2.01, 0, 0.04], [0, 1.93, 0], [0.01, 0, 1.95]]}, {"site": "F1", "mean": -1.04, "tensor": [[-1.17, 0, 0.14], [0, -0.73, 0], [0.15, 0, -1.23]]}, {"site": "F2", "mean": -1.0, "tensor": [[-0.93, 0, 0.04], [0, -1.21, 0], [0.05, 0, -0.88]]}, {"site": "F3", "mean": -1.07, "tensor": [[-0.93, 0, -0.19], [0, -1.24, 0], [-0.19, 0, -1.04]]}], "infrared_active_frequencies_cm-1": [114, 146, 198, 215, 223, 292, 302, 335, 401, 433, 449, 518], "permittivity_that_each_adds": [1.23, 0.2, 0.36, 0.1, 0.38, 0.64, 0.13, 0.15, 0.03, 0.37, 0.35, 0.2], "other_optical_frequencies_cm-1": [141, 146, 185, 229, 280, 293, 315, 365, 389, 486, 497, 564], "highest_polar_longitudinal_frequency_cm-1": 623}, "measured": ["Measured on Mg2CaF6 (phase not stated): refractive index 1.405 (at 589 nm, least principal value).", "Measured on Mg2CaF6 (phase not stated): refractive index 1.411 (at 589 nm, greatest principal value)."], "ground_state": {"method": "r²SCAN", "program": "dft", "energy_above_hull_meV_per_atom": 41, "magnetic_order": "none"}, "notes_on_the_results": {"notes": ["Of the 4.12 that the ions add to the mean permittivity, 1.23 comes from the vibration at 114 cm⁻¹ (kinetic energy 59% F and 36% Ca), 0.64 from that at 292 cm⁻¹ (70% F and 25% Ca) and 0.38 from that at 223 cm⁻¹ (50% Ca and 49% F). The polar vibrations' mean frequency, weighted by what each adds and taken over inverse squares, is 173 cm⁻¹.", "The lowest optical vibration's kinetic energy is 59% F and 36% Ca, and the highest one's 76% F and 24% Mg.", "The structure's symmetry forbids piezoelectricity."]}, "run_times": {"this_property": ["r²SCAN DFPT Γ-point phonons, permittivity and Born charges with their ground state (9 atoms, 100 k-points, further k-points of its own for the field's response): 30 s on 4 vCPUs (Intel Xeon 6975P-C)."]}}